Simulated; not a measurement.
{"series": "Interstitials at the 30° Shockley partial (Zn core) in ZnS", "what_changes": "the defect", "about": "These values are gathered from the members' own records, and the series may have further members that aren't given here. A pair of members is compared in the methods that have both. The methods disagree on it if two put it in opposite orders, each by more than any stated margin, and it's otherwise too close to tell if one is within that margin. Signs are counted likewise. A percentage is null where the mean size is within the margin. Agreement between methods doesn't show that they're right.", "quantities": [{"quantity": "the binding energy at the best place found, with the Fermi level at mid-gap unless a note says otherwise, in eV (positive for attraction)", "methods_and_checks": ["Plane-wave PAW DFT, on periodic arrays of dislocations 1 to 4 nm apart. r²SCAN relaxed the structures, and the other methods are single points. This kind of calculation missed its small check against measurements. In Si, r²SCAN binds neutral O 44% and neutral B 90% more strongly than measured, and neutral Au 53% more weakly, though measurements average over sites. A weaker check of sites, mostly against images of nitride alloys, passed with 9 of 10: in eight cases in GaN, AlN and diamond (four from one experiment) r²SCAN puts the solute on the observed side of the core, as its size alone would, and in GaN it picks the dislocation that gathers more Al, but not the one that gathers more Mg. Binding energies in other hosts, and the charge levels, are unchecked."], "members": [{"member": "H", "note": "Its charge is −1 at the core and +1 in the perfect crystal. Its record lists doubts.", "r²SCAN": 1.63, "HSE06": 1.26, "dielectric-dependent r²SCAN hybrid": 1.5}, {"member": "Li", "note": "Its charge is +1 at the core and +1 in the perfect crystal. Its record lists doubts."}, {"member": "Na", "note": "Its charge is +1 at the core and +1 in the perfect crystal. Its record lists doubts.", "r²SCAN": 0.09, "HSE06": 0.07, "dielectric-dependent r²SCAN hybrid": 0.08}, {"member": "Cl", "note": "Its charge is −1 at the core and +1 in the perfect crystal. Its record lists doubts.", "r²SCAN": 2.79, "HSE06": 2.5, "dielectric-dependent r²SCAN hybrid": 2.72}, {"member": "Cu", "note": "Its charge is +1 at the core and +1 in the perfect crystal. Its record lists doubts."}, {"member": "Ag", "note": "Its charge is +1 at the core and +1 in the perfect crystal. Its record lists doubts."}]}]}